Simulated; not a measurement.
{"formula": "Ca2BiO2(AsO4)", "space_group": "Cmc2_1", "property": "point defect", "of": {"defect": "interstitial O"}, "method": {"name": "HSE06 supercell at one k-point, with the atoms held where r²SCAN left them after a search in PBEsol, and corrected for its size", "program": "VASP 6.6.1, with our DFT code for the band gap and the permittivities, and pydefect 0.10.1 for the correction", "known_error": "This sort of defect wasn't checked systematically, but donors' levels deeper than 0.1 eV were 0.3 eV from measured ones on average, and anion vacancies' 0.5 eV."}, "notes": ["Charges from +2 to −2 were calculated, in a supercell of 80 atoms whose images lie 10.5 Å apart. There, at one mean-value k-point, away from Γ, VASP relaxed 16 defect structures with PBEsol, and then, with r²SCAN, the best at each charge that the defect held. A relaxation stops, often at its first step in the second functional, once it is predicted to gain under 4 meV more in the first or 8 meV in the second, and that gain is counted. One that runs out of steps may have up to 50 meV left. The size correction (after Kumagai and Oba) uses a static permittivity of 9.8 to 14.9 by axis.", "Each charge's spin was chosen at a k-point that splits degenerate levels, and in PBEsol unless another came close there, so a higher one may be the true one. Only its likeliest places were calculated, so a lower one may have been missed. Only the nearest neighbours are listed, so longer bonds may be left out.", "The remaining notes are on the crystal's structure and ground state.", "With spin–orbit coupling a gap in r²SCAN is usually too narrow, so it needn't be nearer the real one than the gap without."], "caution": "Some of these results are doubtful; see the notes after them.", "values": {"host_band_gap_eV": 4.53, "stable_charges": [1, 0, -2], "further_charges_may_be_stable": true, "transition_levels": [{"charges": "+1/0", "above_valence_band_eV": 0.47, "below_conduction_band_eV": 4.05}, {"charges": "0/-2", "above_valence_band_eV": 1.89, "below_conduction_band_eV": 2.64}]}, "structure": {"cell": {"a": 8.872, "b": 11.927, "c": 5.553}, "sites": [["Ca", "8b", 0.1973, 0.1061, 0], ["Bi", "4a", 0, 0.4099, 0.0096], ["As", "4a", 0, 0.1821, 0.4561], ["O", "4a", 0, 0.0522, 0.3276], ["O", "4a", 0, 0.1823, 0.7599], ["O", "8b", 0.1523, 0.4977, 0.7498], ["O", "8b", 0.1566, 0.2447, 0.344]], "relaxed_in": "r²SCAN", "starting_structure": "a measured one from the Crystallography Open Database"}, "ground_state": {"method": "r²SCAN", "program": "our DFT code", "energy_above_hull_meV_per_atom": 0, "magnetic_order": "none"}, "notes_on_the_results": {"notes": ["VASP then ran HSE06 on five of the defect's structures and on the perfect cell, with the atoms held. Those are the states that were stable in r²SCAN or might become so, and the hybrid hasn't tested any other charge. The valence-band top is the perfect cell's highest level, moved by r²SCAN's step from its k-point to the true top, and the gap of 4.5 eV is HSE06's by our DFT code. These values leave out spin–orbit coupling, which narrows the ground state's gap by 0.35 eV.", "The study in r²SCAN has these doubts. At a charge of +2, but for the move of the valence-band top to HSE06's, holes are bound hardly more deeply than in the perfect crystal, if at all, and may lie on the host. So that charge isn't counted. Whether a charge more positive than +1 is stable isn't known, since that turns on an energy that this method can't give. The hybrid ran only on its structures, so a level beside a charge of +2 isn't settled here either.", "As the Fermi level rises through the gap, the defect's charge goes from +1 to 0, then −2. (+1/0) lies 0.47 eV above the valence-band top and 4.05 eV below the conduction-band bottom. (0/−2) lies 1.89 eV above the valence-band top and 2.64 eV below the conduction-band bottom. It takes more than one electron at once (negative U), and there the charge −1 lies 0.36 eV higher.", "Counting from the valence-band top, the study from r²SCAN's energies, in the same gap, has (+2/+1) at 0.16 eV; (+1/0) at 0.63 eV; (0/−2) at 1.71 eV. Not all of that study's levels are settled.", "At a charge of −2, it has 1 As at 1.84 Å, 2 Ca at 2.43 Å and 1 Bi at 2.52 Å. At a charge of 0, it has 1 O at 1.46 Å. At a charge of +1, with one unpaired electron and 63% of the atoms' spin on two O, it has 1 O at 1.40 Å.", "At a charge of +1, HSE06 leaves a force of 1.5 eV/Å, net of any in the perfect cell, on an atom, so that state might gain up to some tenths of an eV by relaxing.", "In the study in r²SCAN, the last hole at a charge of +1 is bound hardly more deeply, if at all, than one that traps itself in the perfect crystal, which gains 0.53 eV with its self-interaction avoided. So it may belong or pass to the host, and that charge may not be stable. In such a compound of Bi, HSE06's gap may be too wide as well as too narrow, and the levels' depths err with it.", "The remaining notes are on the crystal's structure and ground state.", "Without spin–orbit coupling, a wide gap in r²SCAN of an oxide of Bi is typically within about 10% of the measured edge of absorption."]}, "run_times": {"this_property": ["Our DFT code, r²SCAN single point (20 atoms, 36 k-points): 14 s on 4 vCPUs (AMD EPYC).", "Our DFT code, HSE06 single point with band energies (20 atoms, 36 k-points, bands at 2 k-points): 82 s on 16 vCPUs (AMD EPYC).", "Our DFT code, r²SCAN single point with band energies (20 atoms, 64 k-points, bands at 4 k-points): 23 s on 4 vCPUs (AMD EPYC).", "Our DFT code, r²SCAN DFPT Γ-point phonons, permittivity and Born charges with their ground state (20 atoms, 36 k-points, further k-points of its own for the field's response): 98 s on 4 vCPUs (AMD EPYC 9R45).", "pydefect, finite-size charge corrections, 19 runs: 2 to 4 s each on 4 vCPUs, summing to 48 s.", "Its runs, timed or not, include those on the perfect crystal, and the semilocal search for the defect's structures."]}}